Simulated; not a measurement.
{"formula": "Fe3O2F4", "space_group": "Pm", "property": "a calculation that gave no result", "of": {"calculation": "magnetocrystalline anisotropy", "settings": {"functional": "r2SCAN", "self-consistent": false}}, "method": {"name": "magnetocrystalline anisotropy, for the crystal as relaxed in r²SCAN+U (U = 2.5 eV on Fe)", "program": "dft"}, "notes": ["The remaining notes are on the crystal's structure and ground state.", "In our tests on five chlorides and bromides, the gap in r²SCAN with a U was up to 1.5 eV too narrow. We have tested no fluoride, whose gap may be several eV too narrow.", "r²SCAN+U can choose the wrong magnetic order, or give one to a crystal that really has none."], "structure": {"cell": {"a": 4.668, "b": 9.373, "c": 4.689, "beta": 90.69}, "sites": [["Fe", "1a", 0, 0, 0], ["Fe", "1b", 0.4565, 0.5, 0.5021], ["Fe", "2c", 0.0063, 0.3244, 0.9533], ["Fe", "2c", 0.4479, 0.1772, 0.456], ["O", "2c", 0.1779, 0.1562, 0.1704], ["O", "2c", 0.2944, 0.3332, 0.6604], ["F", "1a", 0.2802, 0, 0.6658], ["F", "1a", 0.6695, 0, 0.2729], ["F", "1b", 0.1968, 0.5, 0.1698], ["F", "1b", 0.7897, 0.5, 0.762], ["F", "2c", 0.6832, 0.3344, 0.2668], ["F", "2c", 0.7708, 0.1493, 0.7549]], "relaxed_in": "r²SCAN+U (U = 2.5 eV on Fe)", "starting_structure": "a calculated one from the Materials Project"}, "ground_state": {"method": "r²SCAN+U", "program": "dft", "energy_above_hull_meV_per_atom": 40, "magnetic_order": "ferrimagnetic"}, "notes_on_the_results": {"notes": ["The anisotropy is not settled, since the spins' response to spin–orbit coupling comes out unstable. An unstable response may be the method's fault, or the calculated collinear order may be no minimum."]}, "run_times": {"this_calculation": ["r²SCAN single point with force-theorem magnetic anisotropy, stopped by an error, 3 runs (18 atoms, 64 k-points, spin-polarised): 71 s to 2.9 min each on 16 vCPUs (Intel Xeon), summing to 6.9 min."]}}